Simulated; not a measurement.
{"formula": "In6Se7", "space_group": "P2_1/m", "property": "lattice thermal conductivity", "of": {"temperature_K": 300}, "method": {"name": "the phonons' Boltzmann equation with three-phonon, four-phonon and isotope scattering but none by electrons, and wave-like tunnelling between branches, on forces from r²SCAN+rVV10", "program": "The DFT code, phono3py 4.13 and FourPhonon 1.3, with our own scripts for the force constants", "known_error": "In our test of r²SCAN near 300 K on 7 crystals with such strongly damped phonons, it was typically a factor of 1.4 from the measured value, and mostly too low. None of those was a metal or a magnet, or held hydrogen."}, "notes": ["The conductivity is a mean over directions, for the perfect lattice as it is at 0 K, whether or not that survives to this temperature.", "The force constants were fitted to the forces in 70 randomly displaced supercells, without the long-range forces of Born charges, which need a gap.", "The strongest bonds set the cubic forces' share, which says little of a loosely held atom.", "The carriers' medians are weighted by the heat that each mode carries, and that of the free path needn't be the product of the other two. These medians follow whichever modes still carry the heat, so more scattering can raise them.", "The carriers' speed along a direction is only its part that way, and the figures that name no direction are of the mean.", "Branches are counted from the lowest at each wavevector.", "The phonons' mesh has 195 wavevectors, and a listed mode's share of the heat is that of all its equivalent wavevectors together. The modes nearest Γ also stand for the longer waves that the mesh misses, so their shares, and those of the lowest frequencies, depend on the mesh. The four-phonon rates are sampled at random, so the lifetime and share of a mode that is scattered mostly that way can be far off.", "Tunnelling between branches is in the conductivity, and is left out of the shares of the heat and of the medians.", "An element's sites are numbered in the order in which the structure lists them.", "The heat capacity and the diffusivity too are the vibrations' alone.", "The supercells' electrons are smeared by 0.2 eV, which weakens any anomaly that comes from the Fermi surface.", "Wavevectors q are in the reciprocal axes of the conventional cell."], "caution": "Some of these results are doubtful; see the notes after them.", "values": {"conductivity_W_per_m_K": 0.57, "conductivity_by_axis_W_per_m_K": {"a": 0.48, "b": 0.83, "c": 0.39}, "isotopically_pure_conductivity_W_per_m_K": 0.57, "conductivity_in_100_nm_grains_W_per_m_K": 0.53, "conductivity_by_axis_within_one_100_nm_grain_W_per_m_K": {"a": 0.45, "b": 0.79, "c": 0.35}, "frequency_below_which_heat_is_carried_in_100_nm_grains_cm-1": {"50%": 35, "90%": 117}, "percent_of_heat_by_the_lowest_three_branches_in_100_nm_grains": 40, "lattice_thermal_diffusivity_mm2_per_s": 0.36, "isochoric_heat_capacity_MJ_per_m3_K": 1.56, "heat_carriers": {"median_free_path_nm": 4.1, "median_speed_km_per_s": 1.2, "median_lifetime_ps": 3.4, "percent_of_heat_capacity_that_carries_half_the_heat": 1.6}, "heat_carriers_along_the_best_direction": {"median_speed_km_per_s": 0.96, "median_lifetime_ps": 2.7, "percent_of_heat_capacity_that_carries_half_the_heat": 2.3}, "heat_carriers_along_the_worst_direction": {"median_speed_km_per_s": 1.2, "median_lifetime_ps": 14, "percent_of_heat_capacity_that_carries_half_the_heat": 0.09}, "frequency_below_which_heat_is_carried_cm-1": {"50%": 31, "90%": 107}, "percent_of_heat_by_frequency_cm-1": {"0 to 20": 32, "20 to 40": 29, "40 to 60": 14, "60 to 80": 9, "80 to 100": 3, "100 to 120": 3, "120 to 140": 3, "140 to 160": 2, "over 160": 4}, "percent_of_heat_by_branch": {"1": 16, "2": 22, "3": 6, "4": 8, "5": 3, "6": 3, "7 to 78": 41}, "modes_that_carry_the_most_heat": [{"branch": 2, "at": "q = (1/5, 1/13, 0)", "equivalent_wavevectors": 4, "frequency_cm-1": 18, "speed_km_per_s": 1.8, "lifetime_ps": 21, "percent_of_heat": 4.1}, {"branch": 1, "at": "q = (0, 0, 1/3)", "equivalent_wavevectors": 2, "frequency_cm-1": 11, "speed_km_per_s": 1.6, "lifetime_ps": 38, "percent_of_heat": 3.6}, {"branch": 2, "at": "q = (0, 1/13, 1/3)", "equivalent_wavevectors": 4, "frequency_cm-1": 16, "speed_km_per_s": 1.7, "lifetime_ps": 15, "percent_of_heat": 2.8}, {"branch": 2, "at": "q = (0, 0, 1/3)", "equivalent_wavevectors": 2, "frequency_cm-1": 13, "speed_km_per_s": 2.0, "lifetime_ps": 20, "percent_of_heat": 2.8}, {"branch": 2, "at": "q = (0, 1/13, 0)", "equivalent_wavevectors": 2, "frequency_cm-1": 13, "speed_km_per_s": 2.0, "lifetime_ps": 19, "percent_of_heat": 2.6}, {"branch": 2, "at": "q = (1/5, 1/13, −1/3)", "equivalent_wavevectors": 4, "frequency_cm-1": 19, "speed_km_per_s": 1.6, "lifetime_ps": 14, "percent_of_heat": 2.2}, {"branch": 1, "at": "q = (0, 1/13, 1/3)", "equivalent_wavevectors": 4, "frequency_cm-1": 15, "speed_km_per_s": 1.5, "lifetime_ps": 12, "percent_of_heat": 1.7}, {"branch": 4, "at": "q = (0, 0, 1/3)", "equivalent_wavevectors": 2, "frequency_cm-1": 19, "speed_km_per_s": 1.7, "lifetime_ps": 16, "percent_of_heat": 1.7}], "heat_capacity_weighted_anharmonic_linewidth_percent_of_frequency": 5.6, "cubic_forces_at_classical_thermal_displacements_percent_of_harmonic": 20, "four_phonon_percent_of_heat_carrying_phonons_scattering": 15, "tunnelling_percent_of_conductivity": 42}, "structure": {"cell": {"a": 9.465, "b": 4.065, "c": 17.705, "beta": 100.79}, "sites": [["In", "2e", 0.0172, 0.25, 0.1048], ["In", "2e", 0.0679, 0.25, 0.6253], ["In", "2e", 0.328, 0.25, 0.967], ["In", "2e", 0.4709, 0.25, 0.7725], ["In", "2e", 0.6471, 0.25, 0.4529], ["In", "2e", 0.8187, 0.25, 0.6873], ["Se", "2e", 0.1218, 0.25, 0.8412], ["Se", "2e", 0.1637, 0.25, 0.4938], ["Se", "2e", 0.2429, 0.25, 0.2262], ["Se", "2e", 0.5307, 0.25, 0.0933], ["Se", "2e", 0.5559, 0.25, 0.5926], ["Se", "2e", 0.7539, 0.25, 0.3192], ["Se", "2e", 0.8303, 0.25, 0.9674]], "relaxed_in": "r²SCAN+rVV10", "starting_structure": "a calculated one from the Materials Project"}, "ground_state": {"method": "r²SCAN+rVV10", "program": "dft", "energy_above_hull_meV_per_atom": 16, "magnetic_order": "none"}, "notes_on_the_results": {"notes": ["In r²SCAN+rVV10 the crystal has no gap, or one of under 0.1 eV. Heat that electrons carry, which is most of a good metal's, is left out, and so is their scattering of phonons. In our test, InAs, InSb and black phosphorus, whose calculated gaps are under 0.1 eV, came within 13% of their measured conductivities. Cu, TiC and θ-TaN came within 15% of the lattice's part in published calculations that have that scattering, but W was 4 times as high. Al was about 2 to 3.5 times as high as published even without it. TiN, HfN, TaC and NbC, which were checked for their high values, were 4 to 9 times as high as published lattice parts.", "The conductivity would be 12% higher without four-phonon scattering, and 2% lower in the relaxation-time approximation.", "Our own correction for the longest sound waves, which phono3py's mesh samples poorly, gives 8% of the conductivity.", "The grains' walls are taken to scatter every phonon. The conductivity in grains includes 0.24 W/(m K) of tunnelling, which was calculated again with the walls' scattering added to the modes' widths. The values by axis within one grain include tunnelling.", "Tunnelling isn't calculated again for the mean values without four-phonon scattering and with one isotope of each element, but is held at 0.24 W/(m K).", "By the fitted force constants, the lowest optical mode at Γ is 22 cm⁻¹, with 77% of its kinetic energy on In (41% on In4 and 27% on In2) and 23% on Se (13% on Se6); and the lowest mode of the waves that double the cell, at q = (1/2, 0, 0), is 15 cm⁻¹, with 68% of its kinetic energy on In (31% on In2 and 21% on In4) and 32% on Se (11% on Se6 and 10% on Se2). Under 40 cm⁻¹ the fit can be off by tens of cm⁻¹, and can hide a weak instability. A mode can be low because its atoms are heavy, so these shares needn't show which atom is held most loosely.", "At 300 K its phonons are strongly damped. Heat then also shifts their frequencies, which is left out, and can change the value by a third or more.", "A separate calculation of its harmonic spectrum, by frozen waves, found no imaginary mode at its own wavevectors.", "The remaining notes are on the crystal's structure and ground state.", "The ground state's bands, in r²SCAN+rVV10, touch or overlap only slightly, and that functional can close a real gap."]}, "run_times": {"this_property": ["Drawing of randomly displaced supercells: 3 s on 4 vCPUs (AMD EPYC).", "r²SCAN+rVV10 single point, 74 runs: from 48 s (104 atoms, 12 k-points) to 3.2 min (130 atoms, 16 k-points) on 16 vCPUs, summing to 2.3 h.", "phono3py and FourPhonon, phonon Boltzmann transport with three-phonon scattering and randomly sampled four-phonon processes, after a fit of force constants to given forces (26 atoms, 195 three-phonon q-points): 7.7 min on 16 vCPUs (AMD EPYC).", "Together these used 38 vCPU-hours."]}}